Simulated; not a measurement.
{"fragment": "O3", "formula": "O3", "face": "Ir(100)", "about": "Part of a network of reactions for the thermal atomic layer deposition of Ir on itself. The slab was cut from the crystal at rev-vdW-DF2's lattice (a = 3.859 Å), and is 7.7 Å thick, with its lowest 60% of atoms held. In rev-vdW-DF2 its surface energy is 22% above that of the lowest face that was tried, (111). In rev-vdW-DF2's tests of this slab with Cl, CO and an adatom, a finer k-mesh than the energies' moved an energy of adsorption by up to 0.009 eV (0.5%), a wider cell (where the site was the same) by 0.02 eV (0.9%), and more held layers by 0.06 eV (3.3%), where the percentages are of those energies' mean size. This face is as it was cut. A real clean Ir(100) takes on a denser, nearly hexagonal top layer, which many adsorbates undo, and which wasn't calculated.", "method": "Plane-wave PAW DFT. rev-vdW-DF2 made the structures and vibrations, from starts that learned potentials proposed, and r²SCAN+rVV10, optB88-vdW and RPBE are single points on those structures. optB88-vdW is close kin to rev-vdW-DF2, so their agreement shows little, and RPBE has no dispersion, so it binds large fragments too weakly. A star marks what is adsorbed. Each fragment is alone in its cell on a clean face, where a film that grows is crowded and rough. Energies are electronic, with no zero-point energy unless they say so. The slab is Ir80, with its lowest 48 atoms held, in a cell of 1.19 nm² by 22.5 Å, with a dipole correction. Its k-mesh is 2×2 shifted for structures and 3×3 shifted for energies, which are extrapolated from a Gaussian smearing of 0.2 eV. Each energy had a search for lower electronic states. rev-vdW-DF2's also tested for a magnet, and the other methods have spin only where it found one. Free molecules and solids were relaxed in rev-vdW-DF2 too, in cells and meshes of their own, and each method has one cutoff for them and the slab. Atoms count as bonded within 1.22 times the sum of their covalent radii plus 0.1 Å, and hollows of different stacking aren't told apart. Wavenumbers are with the slab held still, so by the reduced mass the stretch of a bond to one of its atoms is too low, by up to about half where that atom is much the lighter.", "search": "The learned potential PET-MAD relaxed 112 starts, which were made by bringing the free molecule down onto the face, and as that could put its centre on the slab, 48 more that were docked. It then tried 64 changes to the lowest. Another learned potential relaxed 144 more starts. DFT relaxed 3 of the proposed structures.", "known_errors": ["Against 9 binding energies of H, O and small molecules on Ru, Rh and Ir, derived from measurements, the mean absolute error was 0.33 eV (29% of the mean size) in rev-vdW-DF2, 0.49 (43%) in r²SCAN+rVV10, 0.33 (29%) in optB88-vdW and 0.29 (25%) in RPBE. In rev-vdW-DF2, all of them were too strong. RPBE's error is mostly that of NH₃ and two alkanes, which it binds too weakly or not at all. In rev-vdW-DF2, 7 differences between them of over 0.2 eV (0.61 on average) were 25% off, and 100% had the right sign. So rev-vdW-DF2 missed our pass mark (0.2 eV and 25%, with differences under 50% off and 85% right in sign). Trends between faces are barely tested. No measured case had a halogen, a precursor or a large ligand, or was on Mo or a compound.", "A random 75 early fragments were searched again, about three times as hard and from another seed. In rev-vdW-DF2 that found a state over 0.1 eV lower (3% of a mean formation energy) in 6 of them, by at most 0.8 eV. The larger ones among them had had about 50 to 65 starts on PET-MAD, where later ones have 112."], "first_starts_that_became_something_else_on_PET-MAD": {"3 O*": 57, "O2* + O*": 53}, "outcome": "No minimum was found in which it stays whole. In rev-vdW-DF2 the lowest of its starts relaxed to O2* + O*.", "run_times": ["a search for a fragment's poses with the learned potential PET-MAD (83 atoms): 1,166 s on 16 vCPUs (Intel Xeon).", "relaxations with a learned potential, and not DFT (83 atoms): 29 s on one shared H100.", "rev-vdW-DF2 relaxation of a slab, 4 runs (80 to 83 atoms): 58 to 488 s each on 16 vCPUs (Intel Xeon).", "rev-vdW-DF2 single point on a slab, with a search for lower electronic states, 2 runs (80 atoms): 42 to 414 s each on 16 vCPUs (AMD EPYC).", "r²SCAN+rVV10 single point on a slab, with a search for lower electronic states (80 atoms): 184 s on 16 vCPUs (AMD EPYC).", "optB88-vdW single point on a slab, with a search for lower electronic states (80 atoms): 99 s on 16 vCPUs (Intel Xeon).", "RPBE single point on a slab, with a search for lower electronic states (80 atoms): 84 s on 16 vCPUs (Intel Xeon)."]}